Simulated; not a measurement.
{"formula": "V2O3F3", "space_group": "P1", "property": "magnetic ground state among collinear orders", "method": {"name": "r²SCAN+U (U = 1 eV on V)", "program": "dft", "known_error": "On oxides and halides with a U in our tests, it told rightly whether a magnet has a net moment or is an antiferromagnet in 158 of 184, missed measured ordered moments by 0.3 μB on average, and gave an order to 10 of 11 that really have none. Its competing phases and elements may have used any of our builds. Put on one zero, their energies agreed within 0.13 meV per atom in nine of ten, but about one magnetic run in fifty ended in another state."}, "notes": ["The moments are spins alone, and a site's is that within a sphere whose radius is about 0.4 of its atom's shortest bond.", "A label such as V1 counts that element's sites, in the structure's order.", "A U can give moments to a compound with one d electron that really has none, as it does the metal SrVO₃, and VO₂, whose ions really pair."], "caution": "Some of these results are doubtful; see the notes after them.", "values": {"magnetic_order": "ferromagnetic", "kind_of_order_is_decided_in_this_method": false, "net_moment_μB_per_formula_unit": 1.0, "magnetisation_T": 0.12, "site_moments_μB": {"V1": 0.72, "V2": 0.05, "V3": 0.72, "V4": 0.05, "O3": -0.13, "O6": -0.13}, "list_of_orders": [{"order": "parallel spins", "energy_meV_per_magnetic_atom": 0}, {"order": "spins opposed in none of the V1–V3 pairs at 4.95 Å, none at 4.99 Å and all at 5.29 Å", "energy_meV_per_magnetic_atom": 0.2}, {"order": "spins opposed in half of the V1–V3 pairs at 4.95 Å, all at 4.99 Å and none at 5.29 Å", "energy_meV_per_magnetic_atom": 0.8}, {"order": "spins opposed in 1/4 of the V1–V3 pairs at 4.95 Å, none at 4.99 Å and none at 5.29 Å", "energy_meV_per_magnetic_atom": 1.0}, {"order": "spins opposed in all of the V1–V3 pairs at 4.95 Å, none at 4.99 Å and none at 5.29 Å", "energy_meV_per_magnetic_atom": 1.2}]}, "structure": {"cell": {"a": 5.178, "b": 5.31, "c": 7.3, "alpha": 87.92, "beta": 89.1, "gamma": 89.82}, "sites": [["V", "1a", 0, 0, 0], ["V", "1a", 0.0071, 0.0899, 0.4665], ["V", "1a", 0.4883, 0.5782, 0.5012], ["V", "1a", 0.4985, 0.5092, 0.9669], ["O", "1a", 0.0997, 0.0467, 0.2516], ["O", "1a", 0.2452, 0.3349, 0.9541], ["O", "1a", 0.243, 0.7565, 0.5377], ["O", "1a", 0.6058, 0.5398, 0.752], ["O", "1a", 0.8197, 0.3333, 0.4528], ["O", "1a", 0.8239, 0.7543, 0.0344], ["F", "1a", 0.3131, 0.2522, 0.5373], ["F", "1a", 0.3277, 0.8295, 0.9536], ["F", "1a", 0.452, 0.5481, 0.2405], ["F", "1a", 0.7308, 0.2537, 0.0426], ["F", "1a", 0.7424, 0.8438, 0.4567], ["F", "1a", 0.9482, 0.049, 0.7407]], "relaxed_in": "r²SCAN+U (U = 1 eV on V)", "starting_structure": "a calculated one from the Materials Project"}, "ground_state": {"method": "r²SCAN+U", "program": "dft", "energy_above_hull_meV_per_atom": 35}, "notes_on_the_results": {"notes": ["By their coarse meshes of k-points, the list's energies can be several meV off.", "Another structure of this formula, one from the Materials Project in space group P1 too but with its atoms arranged differently, lies 23 meV per atom below the crystal.", "The magnetic order is undecided, since the lowest states are too close to rank with confidence. One of them has opposed spins and no net moment, and the values are for another.", "This is the lowest state found from 18 collinear starts. The list's distances and energies, per magnetic atom, are from rougher runs with fewer k-points, on the structure relaxed from parallel spins. With the full k-points, and relaxed only where that promised a gain, the best other state lies 0.2 meV per magnetic atom higher. The gap depends on the order: in r²SCAN+U and on the same k-points, another state, with opposed spins and no net moment, has a gap that is 0.08 eV wider. The list leaves out further states, from +1.2 up. The atoms that count as magnetic here are half of the V.", "The electrons with a U may settle in several states, and this is the lowest that a search found in this cell."]}}